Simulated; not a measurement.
{"formula": "GaSnO(BO3)", "space_group": "Pnma", "property": "Mössbauer parameters", "of": {"nucleus": "119Sn"}, "method": {"name": "r²SCAN", "program": "dft", "known_error": "In our tests its isomer shifts missed 27 measured ones by 0.12 mm/s on average, and its splittings were typically a quarter off, and too large for tin(II)."}, "notes": ["The parameters are for atoms at rest. Velocities are for the γ ray of 23.87 keV. The splitting has the sign of eQVzz, for the excited level's tabulated quadrupole moment Q of −132 mb (Stone, IAEA, INDC(NDS)-0833, 2021).", "The isomer shift is against CaSnO₃ or SnO₂, from the density at the nucleus by a straight line that is fitted to the measured shifts of 27 sites. How well it ranks similar crystals hasn't been tested.", "Spin–orbit coupling is left out, which can move the gradients at and beside Sn. In our tests it moved some heavy elements' by next to nothing, and Bi's in Bi₂Se₃ by over half.", "The remaining notes are on the crystal's structure and ground state.", "The gap in r²SCAN is typically 20 to 30% too narrow, by our tests."], "structure": {"cell": {"a": 7.317, "b": 5.842, "c": 7.918}, "sites": [["Ga", "4a", 0, 0, 0], ["Sn", "4c", 0.0953, 0.25, 0.3589], ["B", "4c", 0.278, 0.25, 0.7699], ["O", "4c", 0.1655, 0.25, 0.908], ["O", "4c", 0.4018, 0.25, 0.3738], ["O", "8d", 0.1637, 0.5456, 0.2001]], "relaxed_in": "r²SCAN", "starting_structure": "a guess, made by putting other elements into another crystal's structure, and relaxing or resizing it with learned potentials"}, "values": {"sites": {"Sn": {"isomer_shift_mm_per_s": 3.08, "quadrupole_splitting_mm_per_s": 1.56, "Vzz_1e21_V_per_m2": -18.8, "asymmetry": 0.07, "Vzz_axis": "at 52° to its shortest bond (to O)"}}}, "ground_state": {"method": "r²SCAN", "program": "dft", "energy_above_hull_meV_per_atom": 0, "magnetic_order": "none"}, "notes_on_the_results": {"notes": ["By Löwdin's projections, Sn's valence shell holds 1.63 s and 1.36 p electrons, of which the p orbital along the axis of Vzz holds 0.64 electrons, and the two across it 0.36 each on average. These counts move charge from anions to cations, so they compare only between sites with like neighbours, and to about 0.03 electron. In our tests such counts followed large changes of a gradient, but not always those of about 10%. In a few test crystals an s electron was worth about +3.6 mm/s of shift, and a p electron −0.4."]}, "run_times": {"this_property": ["r²SCAN single point with electric field gradients (28 atoms, 120 k-points): 10 s on 16 vCPUs (AMD EPYC).", "r²SCAN single point (28 atoms, 120 k-points): 13 s on 16 vCPUs (AMD EPYC).", "Together these used 6.1 vCPU-minutes."]}}